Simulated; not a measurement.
{"formula": "CrRuPt2", "space_group": "P4/mmm", "property": "optical response and colour of a metal", "method": {"name": "r²SCAN", "program": "dft", "known_error": "In our tests on 21 metals, its reflectance near 633 nm missed the measured one by 4 percentage points in the median, but by 19 to 28 in copper, TiN and AuAl₂, and in an earlier test by 38 in VN."}, "notes": ["The spectrum is that of independent particles, without local fields or spin–orbit coupling. The free electrons' damping isn't calculated, but taken as 0.1 eV. The transitions between bands are smeared by 0.1 eV, and their lifetimes, which would smooth peaks and dips, are left out.", "A reflectance is a flat surface's at normal incidence, and the colour is that of its mirror reflection in daylight. They and ε are means over polarisations. The film is free-standing and has that mean ε, and the sunlight is AM1.5G. The sphere is far smaller than the wavelength, and a value for a range is a mean over photon energy. The dip is the lowest clear local minimum from 390 to 750 nm, and its place is only rough.", "These are the figures of the magnetic order that is given, and can change much with that order. The plasma energy and colour can be far off if the moments are false.", "The lowest plasmon is taken as the first energy at which ε₁ rises through zero with an ε₂ under 2, or under 5 if that zero is sharp. The strongest peak of energy loss can lie far higher. Over 8 eV ε₁ often grazes zero, so the plasmon can be many eV wide, and another zero could have counted. Its energy hasn't been tested against measurement.", "The remaining notes are on the crystal's structure and ground state.", "r²SCAN puts the magnetic metals Cr, Fe and Co too low in energy beside many of their compounds, so one that has been made can seem unstable, most of all where that element is among its competing phases.", "The magnetic orders were compared without spin–orbit coupling, which is strong on Ru, and can change which is lowest.", "r²SCAN can give a metal moments that are too large, or that the real one lacks, and can choose the wrong order."], "structure": {"cell": {"a": 3.838, "c": 3.878}, "sites": [["Cr", "1a", 0, 0, 0], ["Ru", "1c", 0.5, 0.5, 0], ["Pt", "2e", 0, 0.5, 0.5]], "relaxed_in": "r²SCAN", "starting_structure": "a calculated one from the Alexandria database"}, "values": {"unscreened_plasma_energy_of_free_electrons_eV": 5.83, "least_unscreened_plasma_energy_over_polarisations_eV": 5.67, "polarisation_of_plasmon_and_onset": "none, as they are those of the mean ε", "lowest_plasmon_eV": 22.57, "interband_onset_eV": null, "reflectance_percent": {"450 nm": 68, "550 nm": 64, "633 nm": 62, "650 nm": 63}, "permittivity_at_633_nm": {"ε1": -2.3, "ε2": 32}, "dip_in_reflectance": {"wavelength_nm": 610, "reflectance_percent": 61}, "interband_ε2": {"0.5 eV": 98, "0.75 eV": 64, "1 eV": 46, "1.25 eV": 42, "1.5 eV": 36, "2 eV": 31, "3 eV": 25, "5 eV": 6.3}, "plasmonic_quality_−ε1/ε2_at_633_nm": 0.07, "colour_CIELAB": {"L*": 84, "a*": 0, "b*": -3, "C*": 3}, "sunlight_absorbed_by_an_opaque_piece_percent": 31, "daylight_through_a_10_nm_film_percent": 12, "width_of_hyperbolic_range_eV": 0.0, "absorption_of_a_small_sphere_in_water_um2_per_um3": {"400 to 700 nm": 8.2, "700 to 1350 nm": 3.4}, "mean_interband_ε2_from_800_to_2500_nm": 53}, "ground_state": {"method": "r²SCAN", "program": "dft", "energy_above_hull_meV_per_atom": 126, "magnetic_order": "ferrimagnetic"}, "notes_on_the_results": {"notes": ["The free electrons' plasma energy is 5.83 eV (5.7 across c and 6.1 along c). The mean ε₁ first rises through zero at 9.46 eV, but with an ε₂ of 3.1 that is too damped to count as a plasmon. With such a loss a zero counts only if its width is under a fifth of its energy, and this one's width is 8.17 eV. The lowest zero that is sharp, or has little loss, is the plasmon at 22.57 eV.", "The mean ε₂ of the transitions between bands is already over 1 at 0.3 eV, the lowest energy that is looked at, so no onset is given. A clear window, in which it stays under 1 just above the plasmon, is looked for only where the plasmon lies under 5 eV.", "The absorption of a small sphere of it in water has no strong, clear peak between 0.5 and 5 eV, but rises to 69 μm² per μm³ by 5 eV. The sphere's plasmon needs ε₁ near −3.5 and a small ε₂.", "From 2.05 eV to 2.19 eV, ε₁ is negative for one polarisation and positive for another. But to count as hyperbolic it has to be larger in size than ε₂ in both, and no such range is 0.05 eV wide. Within that stretch it comes nearest at 2.12 eV, where ε is 0.84 + 34i across c and −3.4 + 34i along c."]}, "run_times": {"this_property": ["r²SCAN single point with independent-particle optics (4 atoms, 3,456 k-points, 75 bands, k·p interpolation between the k-points, spin-polarised): 2.0 min on 4 vCPUs (AMD EPYC)."]}}